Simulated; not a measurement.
{"material": "amorphous Zr₅₈Hf₂₇La₁₅ oxynitride with 28% N", "nominal_atomic_percent": {"Hf": 10.04, "La": 5.58, "N": 17.59, "O": 45.22, "Zr": 21.57}, "how_its_cells_were_made": "The learned potential PET-MAD-S 1.6 cooled 6 melts of about 100 atoms (starting temperature 4200 to 4500 K) at 91 to 290 K/ps, with its pressure corrected to DFT's, to 45% of their starting temperature, and then to 300 K in a few ps. VASP, in r²SCAN+rVV10 without spin, then relaxed each glass's atoms and volume at 0 K. Springs kept the hot anions from pairing. So fast a quench leaves more disorder than a real glass has, and the composition may really crystallise or unmix.", "cells": 6, "density": {"method": "The volume that VASP's r²SCAN+rVV10 gave after the learned potential's quench.", "known_error": "It was 4% from the measured density (root mean square) in 45 oxide glasses and dense films.", "g_per_cm3": 6.81}, "thermal_conductivity": {"method": "Calculated by the harmonic theory of Allen and Feldman, in r²SCAN+rVV10 without spin, by our plane-wave PAW DFT code. That relaxed each cell's atoms again at its volume, to 0.003 eV/Å, and found its force constants by perturbation theory, at 500 eV and Γ. They were interpolated to 4×4×4 wavevectors, with the long-ranged forces of the Born charges. A mode's diffusivity sums its couplings to the others by the heat flux, and we gave that sum's delta function a Gaussian's standard deviation of 1.1 meV, which is four spacings of the lower half of the modes. The modes have Bose–Einstein statistics, and the structure is frozen at every temperature. Anharmonicity, the long free paths of sound waves, any electrons' heat and a film's interfaces are left out.", "known_error": "It usually reads low, and it failed its check on films. For about 55 bulk oxide glasses at room temperature, it gave a median 0.8 of the measured value, and 0.65 to 1.1 for eight in ten. About a quarter of those were measured as diffusivities, which we multiplied by our own heat capacities. For 19 oxide and nitride films the median was 0.8 too, but that range was 0.5 to 1.6, and it predicted the changes between one laboratory's films no better than assuming none. In–Zn and In–Ga–Zn oxides read 0.45 to 0.75, and no oxide of Hf or Zr could be checked. Other temperatures are nearly unchecked, and the cold values can be much lower still, as Si₃N₄'s was at 100 K.", "numerical_tests": "In tests on three to fourteen oxide cells each, other k-points, a higher cutoff or HSE06 moved the value at 300 K by under 2%. Twice the atoms moved Al₂O₃'s by 2%, and SiO₂'s by −1 ± 8%. VASP's force constants, with our own sum, agreed within 3% in two cells.", "cautions": ["Some of these results are doubtful; see the notes after them."], "at_300_k_w_per_m_k": 0.851, "its_standard_error_over_the_cells": 0.01, "by_cell_at_300_k_w_per_m_k": {"1": 0.821, "2": 0.856, "3": 0.845, "4": 0.891, "5": 0.832, "6": 0.86}, "thermal_diffusivity_at_300_k_mm2_per_s": 0.357, "by_temperature_w_per_m_k": {"100 K": 0.423, "150 K": 0.588, "200 K": 0.707, "250 K": 0.792, "300 K": 0.851, "400 K": 0.923, "500 K": 0.962, "600 K": 0.986}, "notes_on_the_results": {"cautions": ["In cell 2, the Bragg reflections are near or over our limit for a glass, so there may be some crystalline order."]}}, "minimum_thermal_conductivity": {"method": "Cahill and Pohl's formula, for comparison, with the speeds of sound from Voigt's averages of VASP's r²SCAN+rVV10 elastic constants. For those a learned potential proposed how the ions follow a strain.", "known_error": "For about 75 oxides and nitrides, the value at 300 K was a median 1.0 times the measured one, and 0.7 to 1.6 for eight in ten. Such cells' Young's moduli average about a fifth under the measured ones, so the speeds are probably a tenth low.", "longitudinal_and_transverse_speeds_km_per_s": [5.31, 2.75], "at_300_k_w_per_m_k": 0.94, "at_high_temperature_w_per_m_k": 1.1}, "thermodynamics": {"method": "Our harmonic sums over the same r²SCAN+rVV10 modes of our DFT code, at constant volume.", "known_error": "They weren't checked against measurements. They leave out anharmonicity, expansion, the glass transition and the configurational entropy.", "heat_capacity_j_per_g_k": {"100 K": 0.147, "150 K": 0.221, "200 K": 0.278, "250 K": 0.319, "300 K": 0.349, "400 K": 0.387, "500 K": 0.408, "600 K": 0.421}, "vibrational_entropy_at_300_k_j_per_k_and_mole_of_atoms": 20.5, "zero_point_energy_mev_per_atom": 65.4}, "vibrations": {"method": "Our sums over the same harmonic r²SCAN+rVV10 modes and Allen–Feldman diffusivities of our DFT code, with the cells pooled. A participation ratio is 1 where all atoms share a mode's energy equally.", "known_error": "They weren't checked against measurements. In four cells of various glasses, VASP's wavenumbers agreed within about 5 cm⁻¹ (root mean square). So small a cell describes the lowest band poorly, and overstates a localised mode's participation ratio.", "columns": ["per cent of the modes", "their mean diffusivity in mm²/s", "per cent of the conductivity at 300 K", "their mean participation ratio at Γ", "per cent of the infrared intensity at Γ, by the Born charges of every cell"], "by_wavenumber_per_cm": {"0 to 50": [1.7, 0.893, 5.4, 0.17, 0.2], "50 to 100": [7.7, 0.518, 14.2, 0.22, 1.1], "100 to 150": [10.3, 0.42, 15.3, 0.26, 2.0], "150 to 200": [9.0, 0.382, 11.8, 0.34, 4.0], "200 to 250": [8.7, 0.329, 9.4, 0.36, 6.3], "250 to 300": [8.3, 0.291, 7.6, 0.36, 10.6], "300 to 350": [7.5, 0.291, 6.5, 0.36, 17.0], "350 to 400": [7.4, 0.32, 6.6, 0.34, 16.5], "400 to 450": [7.3, 0.325, 6.2, 0.33, 13.6], "450 to 500": [7.4, 0.317, 5.6, 0.32, 9.5], "500 to 550": [6.6, 0.285, 4.1, 0.3, 7.0], "550 to 600": [5.0, 0.269, 2.7, 0.27, 4.5], "600 to 650": [3.3, 0.259, 1.6, 0.26, 2.8], "650 to 700": [3.4, 0.271, 1.5, 0.24, 1.7], "700 to 750": [3.2, 0.214, 1.0, 0.18, 1.5], "750 to 800": [2.1, 0.14, 0.4, 0.11, 1.1], "800 to 850": [1.0, 0.077, 0.1, 0.05, 0.7], "850 to 900": [0.1, 0.037, 0.0, 0.03, 0.1]}}, "dielectric_response": {"method": "Perturbation theory in r²SCAN+rVV10 by our DFT code, on a shifted 2×2×2 mesh, with the ions' part from the harmonic modes at Γ. One soft mode can dominate that part in a cell, so these are medians over every cell.", "known_error": "These weren't themselves checked against measurements. In 356 oxide cells both constants were a median 2% above those of a method in VASP, whose static constant erred by about 25% against measured oxides. That one was 1.6 to 1.8 times too high for five of nine films with much La or Zr, and only 0.4 to 0.6 of the four highest measured constants, those of Nb₂O₅, SrTa₂O₆, LaLuO₃ and a bismuth borate.", "electronic_dielectric_constant": 5.47, "static_dielectric_constant": 27.1, "mean_born_charges_e": {"Hf": 4.9, "La": 4.35, "N": -3.33, "O": -2.7, "Zr": 5.0}}, "notes_on_the_results": {"remarks": ["1 of the 6 melts showed Bragg peaks at first, and ended amorphous only when cooled again, faster."]}, "run_times": ["r²SCAN+rVV10 relaxation, perturbation theory with a field and Allen–Feldman sums in our DFT code, 6 runs (97 to 102 atoms): 626 to 1,385 s each on 16 vCPUs (AMD EPYC)."]}